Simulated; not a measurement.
{"material": "amorphous SiO₂/largely crystalline HfO₂ with an oxide layer of 50% Hg and 50% Ta", "family": "dipole layers between amorphous silica and largely crystalline hafnia", "design": {"dopant": "Hg", "codopant": "Ta", "share": 50}, "added_cations_1e14_per_cm2": {"Hg": 3.63, "Ta": 3.63}, "method": "Learned potentials made this structure. NEP89 quenched the two films, and PET-MAD relaxed them, and then, with every mass set to 25 u, melted the middle of the stack at 5000 K, held it at 3200 K for 4.5 ps, cooled it to 1400 K in 9 ps and then to 100 K, and relaxed it. r²SCAN at 500 eV (PAW, Γ point, dipole correction) then relaxed it for up to 12 steps, towards 0.12 eV/Å. Atoms tagged 0 stayed where the potentials put them, and those tagged 2 moved as one body. The undoped stacks' and crystalline oxides' values were calculated beforehand in the DFT code, with the same PAW files. A threshold shift is the vacuum step of a blank, which is the same stack with a layer of HfO₂, less this stack's.", "check_against_measurements": "This method missed its check: for six elements, differences between mean shifts were 0.32 V off, where 0.25 was allowed and predicting no change gives 0.44. That supports a large change's direction, and not its size. The other quantities are unchecked. No measured shift was compared for Hg.", "limits": "There is no silicon channel, gate metal or fixed charge, and the layer was put at the interface by hand. The potentials have no explicit long-range electrostatics. PET-MAD's energies favour large dipoles more than r²SCAN's do, so it probably exaggerates differences between layers. The slab's free faces can set its gap. The melt's height is fixed by an assumed volume for each oxide, which the added thickness mostly repeats.", "note": "This is one small glass. Its step scatters from glass to glass by 0.6 to 1.2 V, depending on the layer, so only the mean of many is a prediction. A state's shares are as the DFT code divides it among the atoms, and another division would give other shares.", "zero_of_the_shifts": "The blank only adds HfO₂ to HfO₂, which should shift nothing, yet its vacuum step lies 0.26 ± 0.05 V from that of the stack with no layer, for an unknown cause. So the zero of these shifts is unsure by about that much, and those from the blank were mostly more negative than the measured ones.", "left_out_of_the_mean_because": "the gap was under 0.2 eV", "r2SCAN": {"vacuum_step_hafnia_less_silica_eV": -1.241, "slab_gap_eV": 0.031, "highest_filled_state_shares": {"O": 0.93, "Si": 0.0, "Hf": 0.04, "Ta": 0.0, "Hg": 0.03}, "lowest_empty_state_shares": {"O": 0.95, "Si": 0.0, "Hf": 0.04, "Ta": 0.0, "Hg": 0.01}, "threshold_shift_V": -0.621, "largest_force_left_eV_per_angstrom": 0.119, "dopants": {"Hg": {"effective_coordination_number": 1.89, "oxygen_bond_angstrom": 2.141, "share_of_its_oxygens_on_Si": 0.33, "share_of_its_oxygens_on_Hf": 0.44}, "Ta": {"effective_coordination_number": 5.07, "oxygen_bond_angstrom": 1.943, "share_of_its_oxygens_on_Si": 0.29, "share_of_its_oxygens_on_Hf": 0.62}}, "Si_O_Si_bridges": 42, "oxygens_on_one_Si": 12, "O_O_bonds": 0}, "structure_from_the_learned_potentials": {"cell_angstrom": [10.5, 10.5, 29.0], "elements": "O O O O Si O Si O O O O O Si O O Si Si Si O Si Si O O O Si O Si O O Si O O O Si O O O O O Si Si O O Si O O O O O Si Si O O O O O O Si Si O Si O O O Si Si O O Si O O Si O Hf Hf O O O O O O O O O O O O Hf O O Hf Hf O O O Hf Hf O O Hf O Hf Hf O Hf Hf Hf Hf O O Hf O Hf O O O O O O O O O O Hf O O O O Hf Hf Hf Hf O O O O Hf O Hf O O Hf O O O Ta Ta O O O Ta O Ta O O O Hg O O Hg O O O Hg O Hg", "tags": "0100111100100001010001101111000100100000111011001000101111110001101011012121122222111221122212221112111211211122221211112111212221121222222121111111111111111111111111", "positions_angstrom": [[7.958, 3.794, 7.435], [6.332, 8.575, 9.748], [5.118, 6.359, 5.135], [9.864, 5.05, 5.884], [3.206, 9.002, 9.393], [8.952, 2.321, 10.744], [3.29, 4.07, 11.031], [5.767, 7.292, 11.997], [9.252, 0.925, 7.586], [0.346, 1.408, 5.453], [4.876, 4.186, 11.321], [6.62, 9.999, 7.449], [1.799, 3.466, 8.397], [5.679, 4.941, 7.224], [5.818, 0.955, 5.276], [0.663, 9.387, 10.642], [1.825, 1.175, 6.131], [5.578, 7.272, 10.409], [1.164, 7.209, 6.342], [4.845, 2.131, 5.826], [5.746, 4.946, 5.591], [6.659, 3.165, 9.431], [5.783, 3.592, 13.773], [1.703, 10.051, 6.136], [10.014, 3.495, 10.521], [4.006, 7.645, 9.902], [7.825, 5.6, 10.576], [7.377, 4.806, 11.931], [5.318, 7.782, 7.464], [0.31, 5.913, 6.916], [3.46, 8.271, 5.79], [0.576, 3.084, 9.397], [8.858, 8.914, 8.615], [5.643, 9.071, 8.398], [2.963, 7.828, 12.813], [2.117, 8.838, 8.215], [7.311, 4.863, 5.126], [4.976, 3.59, 5.074], [1.847, 2.175, 7.419], [2.095, 8.552, 6.616], [9.515, 7.556, 9.213], [8.06, 3.228, 16.251], [7.622, 0.58, 9.661], [9.296, 1.217, 5.957], [6.809, 9.646, 15.391], [3.028, 3.939, 9.384], [4.357, 10.012, 8.716], [9.771, 6.56, 7.941], [8.561, 7.048, 10.438], [6.4, 3.652, 7.908], [5.002, 7.804, 5.864], [8.697, 2.614, 5.38], [0.409, 7.951, 9.917], [8.28, 0.032, 5.407], [10.317, 0.052, 9.872], [6.584, 2.224, 11.73], [2.602, 5.34, 11.821], [8.989, 0.007, 8.912], [7.428, 2.041, 10.345], [1.642, 6.406, 14.38], [6.719, 10.214, 5.811], [3.318, 1.574, 5.553], [5.481, 2.404, 7.336], [9.085, 4.725, 10.009], [6.786, 3.022, 17.213], [8.514, 4.124, 5.938], [2.302, 9.681, 10.554], [6.064, 8.851, 5.187], [6.152, 3.764, 12.23], [6.377, 5.946, 9.826], [1.253, 4.799, 7.648], [2.811, 6.237, 13.236], [6.078, 2.497, 22.102], [1.749, 9.236, 13.608], [7.542, 2.494, 23.494], [4.104, 2.005, 15.294], [1.193, 0.902, 16.565], [0.825, 5.997, 22.105], [0.825, 9.502, 22.102], [0.828, 2.5, 22.112], [8.8, 9.51, 21.904], [3.589, 7.751, 23.861], [3.736, 10.02, 17.836], [6.311, 1.423, 17.042], [5.428, 3.872, 16.779], [6.395, 4.242, 23.924], [3.552, 9.511, 21.905], [9.949, 2.652, 16.262], [2.246, 0.681, 19.942], [3.587, 4.249, 23.871], [4.965, 7.745, 22.395], [7.547, 5.994, 23.493], [10.378, 2.173, 14.326], [1.15, 7.75, 23.914], [8.803, 2.498, 21.912], [4.959, 0.747, 22.394], [3.156, 1.01, 16.722], [9.064, 0.585, 16.451], [3.103, 4.7, 16.291], [10.209, 0.75, 22.396], [3.02, 9.727, 15.169], [3.413, 9.621, 19.787], [0.227, 9.639, 16.672], [6.4, 7.745, 23.92], [1.424, 6.253, 19.809], [3.705, 4.435, 18.283], [7.547, 9.499, 23.491], [1.376, 2.415, 19.73], [2.314, 7.988, 19.896], [10.228, 1.112, 20.353], [2.297, 5.997, 23.491], [6.074, 9.496, 22.105], [2.296, 2.498, 23.499], [8.835, 4.249, 23.868], [10.17, 3.976, 20.336], [1.143, 0.747, 23.923], [7.548, 6.087, 18.103], [2.603, 6.073, 18.14], [9.083, 8.828, 17.576], [5.062, 8.088, 20.183], [8.834, 0.746, 23.869], [6.397, 9.08, 18.128], [10.28, 7.487, 20.307], [6.791, 9.637, 20.085], [6.392, 0.747, 23.92], [0.03, 9.239, 14.711], [3.585, 0.75, 23.867], [1.146, 4.251, 23.926], [10.212, 7.75, 22.392], [8.88, 2.491, 19.748], [9.08, 7.195, 18.744], [10.211, 4.247, 22.4], [5.026, 6.876, 17.268], [8.802, 6.0, 21.908], [8.839, 7.751, 23.861], [3.554, 5.995, 21.908], [2.296, 9.502, 23.489], [3.552, 2.502, 21.913], [4.959, 4.244, 22.399], [7.267, 3.199, 18.746], [6.076, 5.993, 22.109], [1.398, 5.953, 16.427], [7.512, 7.726, 20.004], [5.168, 5.204, 19.481], [2.942, 2.517, 18.083], [7.405, 10.39, 17.161], [4.277, 3.876, 15.005], [0.293, 9.245, 12.175], [10.347, 2.523, 18.269], [0.124, 6.043, 18.198], [5.976, 6.802, 18.868], [0.299, 3.627, 11.926], [1.275, 2.51, 13.167], [5.156, 0.335, 20.293], [0.263, 4.403, 16.057], [1.862, 0.702, 13.151], [5.216, 9.224, 12.562], [1.261, 8.016, 16.735], [2.487, 3.494, 14.105], [4.182, 1.015, 12.229], [4.101, 5.573, 13.977], [2.331, 4.266, 19.874], [7.886, 0.503, 19.082], [8.517, 9.416, 14.363], [2.815, 2.617, 11.618], [4.04, 8.255, 16.185]]}, "structure_after_r2SCAN": {"cell_angstrom": [10.5, 10.5, 29.0], "elements": "O O O O Si O Si O O O O O Si O O Si Si Si O Si Si O O O Si O Si O O Si O O O Si O O O O O Si Si O O Si O O O O O Si Si O O O O O O Si Si O Si O O O Si Si O O Si O O Si O Hf Hf O O O O O O O O O O O O Hf O O Hf Hf O O O Hf Hf O O Hf O Hf Hf O Hf Hf Hf Hf O O Hf O Hf O O O O O O O O O O Hf O O O O Hf Hf Hf Hf O O O O Hf O Hf O O Hf O O O Ta Ta O O O Ta O Ta O O O Hg O O Hg O O O Hg O Hg", "tags": "0100111100100001010001101111000100100000111011001000101111110001101011012121122222111221122212221112111211211122221211112111212221121222222121111111111111111111111111", "positions_angstrom": [[7.958, 3.794, 7.435], [6.321, 8.589, 9.761], [5.118, 6.359, 5.135], [9.864, 5.05, 5.884], [3.198, 9.019, 9.395], [8.93, 2.32, 10.762], [3.239, 4.08, 11.054], [5.728, 7.33, 12.029], [9.252, 0.925, 7.586], [0.346, 1.408, 5.453], [4.824, 4.2, 11.334], [6.62, 9.999, 7.449], [1.799, 3.466, 8.397], [5.679, 4.941, 7.224], [5.818, 0.955, 5.276], [0.641, 9.392, 10.602], [1.825, 1.175, 6.131], [5.552, 7.308, 10.439], [1.164, 7.209, 6.342], [4.845, 2.131, 5.826], [5.746, 4.946, 5.591], [6.646, 3.175, 9.438], [5.631, 3.57, 13.778], [1.703, 10.051, 6.136], [9.971, 3.505, 10.493], [3.984, 7.667, 9.934], [7.777, 5.607, 10.598], [7.315, 4.819, 11.966], [5.318, 7.782, 7.464], [0.31, 5.913, 6.916], [3.46, 8.271, 5.79], [0.545, 3.102, 9.382], [8.858, 8.914, 8.615], [5.643, 9.071, 8.398], [2.812, 7.826, 12.93], [2.117, 8.838, 8.215], [7.311, 4.863, 5.126], [4.976, 3.59, 5.074], [1.847, 2.175, 7.419], [2.095, 8.552, 6.616], [9.499, 7.548, 9.21], [7.868, 3.188, 16.238], [7.613, 0.588, 9.666], [9.296, 1.217, 5.957], [6.609, 9.539, 15.455], [3.002, 3.939, 9.412], [4.357, 10.012, 8.716], [9.771, 6.56, 7.941], [8.551, 7.038, 10.446], [6.4, 3.652, 7.908], [5.002, 7.804, 5.864], [8.697, 2.614, 5.38], [0.399, 7.943, 9.908], [8.28, 0.032, 5.407], [10.316, 0.069, 9.844], [6.548, 2.238, 11.738], [2.548, 5.354, 11.846], [8.972, 0.011, 8.904], [7.404, 2.047, 10.354], [1.482, 6.283, 14.397], [6.719, 10.214, 5.811], [3.318, 1.574, 5.553], [5.481, 2.404, 7.336], [9.006, 4.711, 10.002], [6.603, 2.976, 17.205], [8.514, 4.124, 5.938], [2.278, 9.687, 10.557], [6.064, 8.851, 5.187], [6.091, 3.764, 12.244], [6.333, 5.971, 9.865], [1.253, 4.799, 7.648], [2.696, 6.216, 13.276], [5.819, 2.454, 22.129], [1.567, 9.277, 13.584], [7.284, 2.452, 23.521], [3.896, 2.001, 15.33], [0.933, 0.928, 16.586], [0.566, 5.954, 22.132], [0.566, 9.459, 22.128], [0.569, 2.457, 22.138], [8.542, 9.467, 21.931], [3.33, 7.708, 23.888], [3.422, 10.013, 17.892], [6.131, 1.38, 17.049], [5.247, 3.842, 16.806], [6.136, 4.2, 23.951], [3.293, 9.468, 21.932], [9.755, 2.574, 16.26], [1.974, 0.641, 20.012], [3.328, 4.206, 23.898], [4.706, 7.702, 22.422], [7.288, 5.951, 23.52], [10.272, 2.253, 14.329], [0.891, 7.707, 23.94], [8.544, 2.455, 21.939], [4.7, 0.704, 22.421], [2.904, 0.997, 16.724], [8.848, 0.554, 16.428], [2.934, 4.691, 16.335], [9.95, 0.707, 22.423], [2.694, 9.739, 15.282], [3.154, 9.583, 19.826], [0.002, 9.635, 16.608], [6.141, 7.702, 23.947], [1.127, 6.111, 19.837], [3.492, 4.389, 18.302], [7.288, 9.456, 23.517], [1.126, 2.414, 19.746], [1.983, 7.927, 19.929], [10.016, 1.06, 20.364], [2.038, 5.954, 23.517], [5.816, 9.454, 22.132], [2.037, 2.456, 23.526], [8.576, 4.206, 23.895], [9.967, 3.938, 20.352], [0.884, 0.704, 23.95], [7.306, 6.116, 18.046], [2.358, 6.036, 18.213], [8.853, 8.83, 17.556], [4.771, 8.03, 20.189], [8.575, 0.704, 23.896], [6.158, 9.062, 18.164], [10.021, 7.437, 20.321], [6.555, 9.62, 20.112], [6.133, 0.704, 23.946], [-0.179, 9.25, 14.662], [3.326, 0.707, 23.894], [0.888, 4.208, 23.952], [9.953, 7.707, 22.419], [8.627, 2.424, 19.762], [8.822, 7.2, 18.705], [9.952, 4.204, 22.426], [4.754, 6.877, 17.291], [8.543, 5.957, 21.935], [8.58, 7.708, 23.888], [3.296, 5.952, 21.935], [2.037, 9.459, 23.516], [3.293, 2.459, 21.94], [4.7, 4.201, 22.426], [7.067, 3.18, 18.741], [5.817, 5.95, 22.136], [1.216, 5.919, 16.435], [7.262, 7.692, 20.004], [4.953, 5.174, 19.476], [2.691, 2.48, 18.132], [7.198, 10.327, 17.158], [4.14, 3.875, 15.028], [0.199, 9.251, 12.123], [10.088, 2.491, 18.299], [-0.144, 5.997, 18.213], [5.735, 6.787, 18.863], [0.24, 3.68, 11.905], [1.176, 2.554, 13.151], [4.887, 0.275, 20.305], [0.07, 4.361, 16.151], [1.733, 0.734, 13.161], [5.13, 9.229, 12.649], [0.948, 7.942, 16.739], [2.362, 3.553, 14.117], [4.124, 1.051, 12.363], [3.987, 5.599, 14.057], [2.108, 4.23, 19.912], [7.662, 0.48, 19.131], [8.275, 9.322, 14.324], [2.754, 2.642, 11.666], [3.766, 8.256, 16.223]]}, "run_times": ["melt and quench of 2 cells with the learned potential PET-MAD, 64 runs (166 atoms): 2,967 to 5,848 s each on 4 vCPUs (AMD EPYC, Intel Xeon).", "r²SCAN relaxation, 120 runs (166 atoms): 178 to 1,209 s each on 16 vCPUs (AMD EPYC, Intel Xeon).", "HSE06 single point, 3 runs (166 atoms): 631 to 930 s each on 16 vCPUs (AMD EPYC, Intel Xeon)."]}